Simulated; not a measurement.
{"formula": "CsSc2Cl7", "space_group": "P2_1/m", "property": "spin–orbit splittings at the band edges", "method": {"name": "r²SCAN with spin–orbit coupling", "program": "dft", "known_error": "In our tests on 11 semiconductors with no atom heavier than tellurium, r²SCAN's split-off energies were typically 5% under the measured ones (in Carrier and Wei, arXiv:cond-mat/0403409), while its gaps are usually too narrow, and its spin splittings have had only one test against measurement (Sakano et al., arXiv:1205.3005)."}, "notes": ["The bands, and so the gap, were made self-consistent with spin–orbit coupling, with no atom moved.", "The crystal has an inversion, which with time reversal keeps every level twofold, so no band's spins are split.", "Coordinates of k are in the reciprocal axes of the conventional cell.", "The remaining notes are on the crystal's structure and ground state.", "The gap of a halide in r²SCAN+rVV10 is typically 25 to 35% too narrow, by our tests."], "values": {"r²SCAN_gap_without_the_coupling_eV": 3.65, "r²SCAN_gap_with_the_coupling_eV": 3.64, "valence_top_at": "near k = (0.04, 0, 0.21)", "conduction_bottom_at": "zone-boundary point k = (0.5, 0, 0)", "valence_spin_splitting_meV": 0, "valence_spin_splitting_coefficient_α_eV_Å": 0, "conduction_spin_splitting_meV": 0, "conduction_spin_splitting_coefficient_α_eV_Å": 0}, "structure": {"cell": {"a": 6.296, "b": 11.974, "c": 7.33, "beta": 90.26}, "sites": [["Cs", "2e", 0.0536, 0.25, 0.3614], ["Sc", "4f", 0.4054, 0.1095, 0.8499], ["Cl", "2e", 0.1023, 0.25, 0.8633], ["Cl", "2e", 0.555, 0.25, 0.085], ["Cl", "2e", 0.5621, 0.25, 0.6304], ["Cl", "4f", 0.2436, 0.0035, 0.6208], ["Cl", "4f", 0.262, 0.499, 0.1135]], "relaxed_in": "r²SCAN+rVV10", "starting_structure": "a calculated one from the Open Quantum Materials Database"}, "ground_state": {"method": "r²SCAN+rVV10", "program": "dft", "energy_above_hull_meV_per_atom": 19, "magnetic_order": "none"}, "notes_on_the_results": {"notes": ["Without the coupling, neither edge is a threefold level that lies clear of the other bands, so no split-off energy is given."]}, "run_times": {"this_property": ["r²SCAN single point (20 atoms, 16 k-points): 20 s on 4 vCPUs (Intel Xeon).", "r²SCAN single point (20 atoms, 72 k-points): 12 s on 16 vCPUs (Intel Xeon).", "r²SCAN single point with band energies, 2 runs (20 atoms, 16 k-points): 13 s (bands at 38 k-points) and 36 s (bands at 76 k-points) on 16 vCPUs (Intel Xeon).", "r²SCAN single point with band energies (20 atoms, 16 k-points, bands at 10 k-points): 25 s on 4 vCPUs (Intel Xeon).", "r²SCAN+SOC single point with band energies (20 atoms, 16 k-points, with a search for the band edges over many further k-points): 28 s on 16 vCPUs (Intel Xeon).", "Together these used 27 vCPU-minutes."]}}